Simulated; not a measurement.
{"material": "amorphous Ti₀.₉Al₀.₁O₁.₉₅ on monolayer MoS₂", "family": "amorphous insulators on monolayer channels", "design": {"channel": "MoS2", "host": "Ti", "guest": "Al", "share": 0.1, "nitrogen": 0}, "what": "one periodic stack of amorphous Ti₀.₉Al₀.₁O₁.₉₅ and monolayer MoS₂, with two interfaces", "formula": "Al4Mo12Ti36H8O82S24", "method": "A stack is periodic, with one perfect trigonal prismatic sheet of 12 formula units between the two faces of a film of the insulator. The film was melted and quenched alone by the learned potential PET-MAD, with every mass set to 25 u, and four hydrogens on each face, which extra anions balance (two H₂O in an oxide). Restraints kept it within 21 Å, the anions apart, and each hydrogen on an anion near its face. That potential, with D3's dispersion, laid the sheet on the film and set the stack's height. Then r²SCAN+rVV10 relaxed its atoms for up to about eight steps at Γ, and r²SCAN at one other k-point lined up the sheet and the film's middle by the potentials at their atoms. The insulator's edges are medians over 6 cells of the glass alone, which PET-MAD quenched and r²SCAN relaxed. They are from PBE0 with 1/ε∞ of exact exchange, in one snapshot of PET-MAD's zero-point and 300 K vibrations. The sheet is cut from the 2H crystal, as r²SCAN+rVV10 relaxes that. Its edges are the free sheet's in HSE06, each moved as spin–orbit coupling moves r²SCAN's. The code is our DFT code, but for the crystal, the spin–orbit shifts and the glass's ε∞, which are VASP's.", "check_against_measurements": {"summary": "This method failed its check, against 20 barriers for holes by photoemission on MoS₂ and WS₂ of one or more layers. A change of insulator was 1.31 eV off (root mean square), where 0.5 was allowed and predicting no change gives 1.28. The values were 1.0 eV off, and the worst, one each of TiO₂ and ZnO, 2.5 eV. Three changes of channel on silica were 0.95 eV off, against 0.57. Six conduction edges by internal photoemission were from 0.4 eV too low to 1.4 eV too high. These figures are from before hydrogen was tethered to the anions in the melt. The channel's gap, which the barrier for electrons subtracts, is unchecked, as are the density, the permittivity and the bonds.", "properties": {}}, "caveats": ["The barriers rest on the dipoles of the film's faces, which the potential and the assumed amount of hydrogen set, and the standard errors leave that out. The potential feels no long-range field, and nothing keeps a film unpolarised. So a stack's barriers are for the film's middle, between faces whose own can differ by 2 eV. An insulator that is grown on a sheet may meet it quite differently, and its screening of the sheet's gap isn't included.", "A stack has a gap if r²SCAN gives it over 0.3 eV at its one k-point. The others are averaged in, and the mean is unsound if they are the majority.", "By our own rule, a cell is partly crystallised if its cations' strongest Bragg peak is over half a perfect crystal's. Glassy ones have 0.15 to 0.4 of it, and some lie between.", "The hybrid's gaps of these glasses can miss those of real films by about 2 eV either way. Silica's is 9.9 eV against a measured 8.9 (Afanas'ev and Stesmans, 2000).", "The quick quench leaves defects in some films, such as molecules of water, or silicon with under four anions."], "against_photoemission": "This very pair wasn't compared. In the check's TiO₂ on monolayer MoS₂, the barrier for holes is within 0.1 eV of one group's measured value. In the check's TiO₂ on multilayer MoS₂, the barrier for holes is 2.49 eV above one group's measured value. Those two groups' measurements conflict by about 2.5 eV, once the calculated change with thickness is allowed for. This design may miss by another amount.", "this_stack": {"electron_barrier_ev": 0.445, "hole_barrier_ev": 2.22, "r2scan_gap_at_one_k_point_ev": 1.713}, "mean_of_all_stacks": {"electron_barrier_ev": 0.378, "hole_barrier_ev": 2.288, "percent_with_a_gap": 100.0}, "partly_crystallised": false, "strongest_bragg_peak_of_the_cations": 0.266, "closest_pair_across_without_hydrogen": {"atoms": "S–O", "angstrom": 2.95}, "hydrogens_on_no_anion": 0, "quench_ps": 14.1, "structure_from_learned_potential": {"lattice_angstrom": [[11.0, 0.0, 0.0], [-5.5, 9.526, 0.0], [0.0, 0.0, 22.254]], "sites_fractional": [["Mo", 0.1654, 0.6529, 0.0703], ["S", 0.83, 0.3194, 0.0003], ["S", 0.8324, 0.321, 0.1398], ["Mo", 0.3306, 0.9864, 0.0716], ["S", 0.997, 0.6529, 0.0017], ["S", 0.9978, 0.652, 0.139], ["Mo", 0.164, 0.1538, 0.0709], ["S", 0.83, 0.8215, 0.0015], ["S", 0.8292, 0.8216, 0.1405], ["Mo", 0.331, 0.4872, 0.0706], ["S", 0.9976, 0.1531, 0.0004], ["S", 0.9971, 0.1542, 0.1402], ["Mo", 0.4973, 0.8203, 0.0709], ["S", 0.1656, 0.4875, 0.0002], ["S", 0.1642, 0.487, 0.1404], ["Mo", 0.4974, 0.3204, 0.0714], ["S", 0.1642, 0.9863, 0.0022], ["S", 0.1616, 0.9857, 0.1405], ["Mo", 0.6633, 0.6536, 0.0709], ["S", 0.3317, 0.3205, 0.0012], ["S", 0.3302, 0.3208, 0.1411], ["Mo", 0.8298, 0.9876, 0.0708], ["S", 0.4974, 0.6541, 0.0007], ["S", 0.4969, 0.6542, 0.1407], ["Mo", 0.6638, 0.1533, 0.071], ["S", 0.3313, 0.8211, 0.001], ["S", 0.3305, 0.8195, 0.1411], ["Mo", 0.8297, 0.4855, 0.0702], ["S", 0.4967, 0.1537, 0.0016], ["S", 0.4975, 0.1539, 0.1413], ["Mo", 0.9958, 0.8198, 0.0709], ["S", 0.6631, 0.4863, 0.0011], ["S", 0.6651, 0.4875, 0.1408], ["Mo", 0.9983, 0.3208, 0.07], ["S", 0.6633, 0.9869, 0.0009], ["S", 0.6638, 0.9873, 0.1409], ["O", 0.0157, 0.4148, 0.3651], ["O", 0.7043, 0.4471, 0.3586], ["O", 0.8765, 0.2311, 0.7947], ["O", 0.9639, 0.5231, 0.2793], ["O", 0.6396, 0.3714, 0.5316], ["O", 0.0841, 0.3116, 0.4589], ["O", 0.736, 0.5471, 0.6491], ["Al", 0.4408, 0.2177, 0.6872], ["Ti", 0.9673, 0.1223, 0.7602], ["O", 0.115, 0.8852, 0.7735], ["O", 0.6088, 0.9865, 0.7354], ["O", 0.3765, 0.1321, 0.5415], ["O", 0.1642, 0.004, 0.8737], ["O", 0.1416, 0.5823, 0.5018], ["Ti", 0.3798, 0.852, 0.3429], ["O", 0.2074, 0.1001, 0.3759], ["Ti", 0.2313, 0.4405, 0.78], ["Ti", 0.1954, 0.4527, 0.3947], ["O", 0.7691, 0.6589, 0.476], ["O", 0.8959, 0.4116, 0.6939], ["O", 0.696, 0.2928, 0.264], ["Ti", 0.162, 0.9585, 0.6965], ["O", 0.7596, 0.2263, 0.3578], ["O", 0.5889, 0.6763, 0.3898], ["Ti", 0.472, 0.2721, 0.4802], ["O", 0.9892, 0.6486, 0.4113], ["O", 0.4609, 0.3025, 0.3157], ["O", 0.5665, 0.4984, 0.8561], ["O", 0.1341, 0.2482, 0.788], ["Ti", 0.0795, 0.9055, 0.3002], ["Ti", 0.1842, 0.4509, 0.5337], ["Ti", 0.9279, 0.6094, 0.6704], ["O", 0.1461, 0.3876, 0.6846], ["Ti", 0.7281, 0.5811, 0.5523], ["Ti", 0.5864, 0.2255, 0.343], ["Ti", 0.5748, 0.4864, 0.3506], ["O", 0.097, 0.5009, 0.7954], ["O", 0.9708, 0.1437, 0.375], ["O", 0.567, 0.787, 0.5109], ["Ti", 0.604, 0.7661, 0.5945], ["O", 0.31, 0.4906, 0.8531], ["Ti", 0.664, 0.0486, 0.6589], ["Ti", 0.801, 0.35, 0.5482], ["O", 0.5302, 0.6321, 0.6541], ["O", 0.285, 0.8271, 0.5679], ["O", 0.2615, 0.2171, 0.4841], ["Ti", 0.9652, 0.3172, 0.6519], ["Ti", 0.3017, 0.7388, 0.652], ["O", 0.7489, 0.0572, 0.4516], ["O", 0.5276, 0.1267, 0.6551], ["O", 0.3848, 0.4699, 0.7348], ["O", 0.6946, 0.659, 0.756], ["O", 0.5033, 0.4334, 0.4355], ["O", 0.2587, 0.3694, 0.3445], ["O", 0.3036, 0.5819, 0.5979], ["O", 0.2402, 0.3304, 0.5818], ["Ti", 0.1024, 0.1369, 0.4343], ["Ti", 0.9249, 0.9321, 0.6252], ["O", 0.2863, 0.8909, 0.6756], ["O", 0.0115, 0.3719, 0.572], ["O", 0.7709, 0.2209, 0.6081], ["O", 0.8706, 0.1466, 0.6902], ["O", 0.8295, 0.7495, 0.8717], ["O", 0.4469, 0.8875, 0.4187], ["Ti", 0.5735, 0.9497, 0.4794], ["O", 0.5478, 0.0437, 0.5386], ["Al", 0.9241, 0.0927, 0.298], ["O", 0.7503, 0.9434, 0.6237], ["Ti", 0.9443, 0.7839, 0.4452], ["O", 0.0034, 0.8101, 0.6507], ["Ti", 0.1022, 0.688, 0.549], ["O", 0.9554, 0.7709, 0.2485], ["Ti", 0.2575, 0.2042, 0.311], ["O", 0.7788, 0.7606, 0.5849], ["O", 0.9172, 0.9753, 0.8088], ["O", 0.564, 0.7798, 0.8285], ["O", 0.2487, 0.637, 0.3713], ["Ti", 0.4739, 0.8429, 0.7802], ["O", 0.6226, 0.6115, 0.2836], ["O", 0.0458, 0.7069, 0.8626], ["Ti", 0.9198, 0.4441, 0.7793], ["O", 0.7765, 0.9232, 0.2963], ["O", 0.9672, 0.8452, 0.3623], ["O", 0.985, 0.9712, 0.4615], ["Ti", 0.6645, 0.6851, 0.833], ["O", 0.9304, 0.6137, 0.7487], ["Ti", 0.5917, 0.5236, 0.7002], ["O", 0.0462, 0.0468, 0.5744], ["Ti", 0.0033, 0.8771, 0.8375], ["O", 0.4736, 0.7908, 0.2977], ["O", 0.8425, 0.3288, 0.4753], ["O", 0.323, 0.114, 0.7462], ["O", 0.0568, 0.8011, 0.5088], ["Al", 0.8693, 0.3334, 0.294], ["Ti", 0.3292, 0.4522, 0.6485], ["Ti", 0.8767, 0.2253, 0.4191], ["O", 0.4655, 0.1913, 0.8523], ["O", 0.8915, 0.5467, 0.5663], ["Ti", 0.623, 0.7651, 0.3139], ["O", 0.5197, 0.1945, 0.4236], ["O", 0.5045, 0.8675, 0.6282], ["O", 0.548, 0.5583, 0.5458], ["O", 0.9215, 0.2277, 0.2606], ["Ti", 0.311, 0.0351, 0.8214], ["O", 0.0235, 0.0284, 0.6966], ["O", 0.7771, 0.4011, 0.8354], ["O", 0.4485, 0.3664, 0.6498], ["O", 0.5724, 0.3536, 0.7422], ["Ti", 0.4019, 0.014, 0.5932], ["Ti", 0.5188, 0.6029, 0.4675], ["Al", 0.2322, 0.1642, 0.5662], ["O", 0.0725, 0.0792, 0.2764], ["O", 0.1875, 0.8074, 0.3204], ["O", 0.472, 0.0427, 0.3203], ["O", 0.1028, 0.6353, 0.6367], ["Ti", 0.5977, 0.3609, 0.825], ["O", 0.3718, 0.907, 0.8213], ["O", 0.3297, 0.5265, 0.4643], ["O", 0.3485, 0.7043, 0.7274], ["Ti", 0.0717, 0.6165, 0.3531], ["O", 0.2734, 0.0594, 0.265], ["O", 0.2766, 0.1002, 0.6369], ["H", 0.9394, 0.5784, 0.2533], ["H", 0.8567, 0.7315, 0.2581], ["H", 0.6807, 0.3571, 0.2403], ["H", 0.356, 0.052, 0.2757], ["H", 0.3895, 0.4795, 0.8642], ["H", 0.8636, 0.2215, 0.8377], ["H", 0.1339, 0.7144, 0.8506], ["H", 0.0251, 0.6703, 0.9032]]}, "structure_after_r2scan": {"lattice_angstrom": [[11.0, 0.0, 0.0], [-5.5, 9.526, 0.0], [0.0, 0.0, 22.254]], "sites_fractional": [["Mo", 0.1009, 0.5762, 0.0664], ["S", 0.7673, 0.2425, 0.9958], ["S", 0.7689, 0.2419, 0.1357], ["Mo", 0.267, 0.9092, 0.0665], ["S", 0.9329, 0.5758, 0.9968], ["S", 0.9333, 0.5752, 0.1365], ["Mo", 0.1004, 0.0763, 0.0668], ["S", 0.7643, 0.7413, 0.9983], ["S", 0.767, 0.7435, 0.1381], ["Mo", 0.2674, 0.41, 0.067], ["S", 0.9336, 0.075, 0.9962], ["S", 0.9343, 0.077, 0.137], ["Mo", 0.4339, 0.743, 0.0672], ["S", 0.1017, 0.4101, 0.996], ["S", 0.1003, 0.4098, 0.1367], ["Mo", 0.433, 0.2416, 0.067], ["S", 0.098, 0.9078, 0.9975], ["S", 0.1014, 0.9103, 0.1365], ["Mo", 0.5996, 0.5757, 0.0683], ["S", 0.2673, 0.2433, 0.9967], ["S", 0.2668, 0.243, 0.1373], ["Mo", 0.7669, 0.9097, 0.0674], ["S", 0.4351, 0.5768, 0.9973], ["S", 0.4328, 0.5763, 0.1379], ["Mo", 0.6004, 0.0758, 0.0663], ["S", 0.2681, 0.7429, 0.9963], ["S", 0.2666, 0.7428, 0.1371], ["Mo", 0.7669, 0.4083, 0.0666], ["S", 0.4331, 0.0757, 0.9962], ["S", 0.4342, 0.0752, 0.1369], ["Mo", 0.9326, 0.7425, 0.0675], ["S", 0.5998, 0.4092, 0.9973], ["S", 0.6001, 0.4075, 0.1374], ["Mo", 0.9349, 0.2429, 0.0661], ["S", 0.6005, 0.9088, 0.9966], ["S", 0.6005, 0.9101, 0.1374], ["O", 0.0378, 0.4361, 0.3729], ["O", 0.7131, 0.4685, 0.357], ["O", 0.8992, 0.259, 0.7959], ["O", 0.9682, 0.5282, 0.2815], ["O", 0.66, 0.3956, 0.5329], ["O", 0.1055, 0.3316, 0.4618], ["O", 0.7588, 0.574, 0.6507], ["Al", 0.4645, 0.2421, 0.6894], ["Ti", 0.997, 0.1549, 0.7618], ["O", 0.1367, 0.912, 0.7774], ["O", 0.6302, 0.0079, 0.7367], ["O", 0.4001, 0.1577, 0.5444], ["O", 0.2001, 0.0381, 0.8774], ["O", 0.1621, 0.6035, 0.5032], ["Ti", 0.3878, 0.8669, 0.3458], ["O", 0.2216, 0.1224, 0.3788], ["Ti", 0.2552, 0.4784, 0.7784], ["Ti", 0.217, 0.4755, 0.3973], ["O", 0.7858, 0.6812, 0.4767], ["O", 0.9136, 0.4352, 0.6937], ["O", 0.6908, 0.3001, 0.2607], ["Ti", 0.1851, 0.9852, 0.7001], ["O", 0.7759, 0.2559, 0.3552], ["O", 0.6032, 0.6981, 0.3908], ["Ti", 0.4913, 0.2948, 0.482], ["O", 0.0012, 0.6638, 0.4119], ["O", 0.469, 0.3137, 0.3172], ["O", 0.5894, 0.5262, 0.8586], ["O", 0.162, 0.286, 0.7892], ["Ti", 0.0882, 0.9146, 0.2976], ["Ti", 0.204, 0.4705, 0.5345], ["Ti", 0.9491, 0.6346, 0.6725], ["O", 0.1679, 0.416, 0.6855], ["Ti", 0.7508, 0.606, 0.5535], ["Ti", 0.5929, 0.2414, 0.3437], ["Ti", 0.5801, 0.5017, 0.3502], ["O", 0.115, 0.5318, 0.7964], ["O", 0.9859, 0.1648, 0.3763], ["O", 0.5889, 0.8119, 0.512], ["Ti", 0.625, 0.7889, 0.5952], ["O", 0.3375, 0.5338, 0.8506], ["Ti", 0.6868, 0.0701, 0.6605], ["Ti", 0.819, 0.3709, 0.5494], ["O", 0.5535, 0.6564, 0.6553], ["O", 0.3047, 0.8508, 0.5699], ["O", 0.2798, 0.2349, 0.486], ["Ti", 0.9861, 0.3413, 0.6528], ["Ti", 0.3213, 0.7619, 0.6538], ["O", 0.757, 0.0793, 0.4468], ["O", 0.5494, 0.1499, 0.6575], ["O", 0.4077, 0.4941, 0.7349], ["O", 0.7163, 0.6845, 0.7575], ["O", 0.5203, 0.4552, 0.4374], ["O", 0.2754, 0.3883, 0.3459], ["O", 0.3261, 0.6048, 0.5988], ["O", 0.2611, 0.3523, 0.5836], ["Ti", 0.1176, 0.1581, 0.437], ["Ti", 0.9468, 0.955, 0.6275], ["O", 0.3071, 0.9127, 0.6787], ["O", 0.0322, 0.3954, 0.5733], ["O", 0.7924, 0.2416, 0.6091], ["O", 0.8937, 0.1714, 0.6917], ["O", 0.8558, 0.7809, 0.8709], ["O", 0.4525, 0.9032, 0.4225], ["Ti", 0.5882, 0.971, 0.4795], ["O", 0.5696, 0.0674, 0.5402], ["Al", 0.9357, 0.1077, 0.2995], ["O", 0.7714, 0.964, 0.627], ["Ti", 0.9622, 0.8056, 0.4453], ["O", 0.0265, 0.8354, 0.6535], ["Ti", 0.1231, 0.7107, 0.5496], ["O", 0.9596, 0.771, 0.2496], ["Ti", 0.2651, 0.2183, 0.3121], ["O", 0.8024, 0.7856, 0.5855], ["O", 0.9541, 0.0151, 0.8129], ["O", 0.5903, 0.8087, 0.8298], ["O", 0.2639, 0.6564, 0.3722], ["Ti", 0.4951, 0.8648, 0.7815], ["O", 0.6237, 0.6254, 0.2837], ["O", 0.0737, 0.7405, 0.8725], ["Ti", 0.9373, 0.4644, 0.7789], ["O", 0.7894, 0.9382, 0.2987], ["O", 0.9854, 0.8649, 0.3628], ["O", 0.9968, 0.9902, 0.4626], ["Ti", 0.688, 0.7116, 0.8345], ["O", 0.9544, 0.6391, 0.7507], ["Ti", 0.6129, 0.5478, 0.7021], ["O", 0.0679, 0.068, 0.5761], ["Ti", 0.0346, 0.912, 0.8423], ["O", 0.4848, 0.811, 0.2998], ["O", 0.8611, 0.3476, 0.4768], ["O", 0.347, 0.1387, 0.7485], ["O", 0.0763, 0.8218, 0.5082], ["Al", 0.8621, 0.3388, 0.2846], ["Ti", 0.3528, 0.4771, 0.6493], ["Ti", 0.8922, 0.2508, 0.4164], ["O", 0.4973, 0.2196, 0.8541], ["O", 0.9118, 0.5691, 0.567], ["Ti", 0.6324, 0.7821, 0.3145], ["O", 0.5396, 0.216, 0.426], ["O", 0.5251, 0.8902, 0.6291], ["O", 0.57, 0.5838, 0.548], ["O", 0.9298, 0.2391, 0.2605], ["Ti", 0.3408, 0.0635, 0.8246], ["O", 0.0483, 0.0543, 0.6988], ["O", 0.8051, 0.4379, 0.8377], ["O", 0.4718, 0.3901, 0.6514], ["O", 0.5961, 0.3795, 0.7445], ["Ti", 0.4249, 0.0377, 0.5952], ["Ti", 0.5411, 0.6267, 0.4689], ["Al", 0.2536, 0.1863, 0.5682], ["O", 0.0821, 0.0915, 0.278], ["O", 0.1975, 0.8208, 0.3215], ["O", 0.4805, 0.0589, 0.3239], ["O", 0.1236, 0.6585, 0.6377], ["Ti", 0.6227, 0.3911, 0.8275], ["O", 0.3971, 0.9321, 0.8222], ["O", 0.3511, 0.5502, 0.4668], ["O", 0.3669, 0.7216, 0.7297], ["Ti", 0.0815, 0.6275, 0.3543], ["O", 0.2802, 0.0704, 0.2659], ["O", 0.2995, 0.1237, 0.6394], ["H", 0.9439, 0.5878, 0.2578], ["H", 0.8614, 0.7376, 0.2583], ["H", 0.6617, 0.3456, 0.2316], ["H", 0.3636, 0.0643, 0.276], ["H", 0.4112, 0.5154, 0.8637], ["H", 0.8821, 0.2446, 0.8387], ["H", 0.1331, 0.717, 0.8487], ["H", 0.9884, 0.6534, 0.8818]]}, "definitions": "The barrier for holes is the channel's valence edge less the insulator's, and that for electrons is the insulator's conduction edge less the channel's. By our own rule, the glass's valence edge passes over one filled level for every 20 anions, which in oxides usually puts it 0.2 to 0.7 eV under the highest, and with nitrogen can put it further. Its conduction edge passes over up to as many empty levels that are spread over fewer than ten atoms.", "run_times": ["r²SCAN and HSE06 on the channel in our DFT code, 2 runs (3 to 12 atoms): 8 to 30 s each on 16 vCPUs (AMD EPYC, Intel Xeon).", "melt, quench and vibrations of the glass with PET-MAD, 6 runs (106 atoms): 2,330 to 3,290 s each on 4 vCPUs (AMD EPYC).", "r²SCAN relaxation of the glass in our DFT code, 6 runs (106 atoms): 191 to 702 s each on 16 vCPUs (AMD EPYC, Intel Xeon).", "levels of the glass in our DFT code, once with HSE06 and twice with dielectric-dependent PBE0, 6 runs (106 atoms): 245 to 395 s each on 16 vCPUs (AMD EPYC).", "melt and quench of the film with PET-MAD, 16 runs (130 atoms): 1,498 to 1,637 s each on 4 vCPUs (AMD EPYC).", "relaxation of the sheet on the film with PET-MAD and D3, 16 runs (166 atoms): 417 to 901 s each on 4 vCPUs (AMD EPYC).", "r²SCAN+rVV10 relaxation of the stack in our DFT code, 16 runs (166 atoms): 62 to 197 s each on 16 vCPUs (AMD EPYC, Intel Xeon)."]}